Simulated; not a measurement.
{"formula": "NaLuP2S6", "space_group": "P-1", "property": "electric field gradients and quadrupole couplings", "method": {"name": "r²SCAN", "program": "dft", "known_error": "In our tests on 74 crystals, 83 quadrupole couplings of various elements lay typically 10% from the measured ones, and within 25% four times in five, though small ones can be far off."}, "notes": ["The gradients are for atoms at rest. Vzz is the tensor's principal value of largest size. A coupling is the size of eQVzz/h, for the isotope's tabulated quadrupole moment Q (Stone, IAEA, INDC(NDS)-0833, 2021). A site's number counts its element's sites in the structure's order.", "Spin–orbit coupling is left out, which can move the gradients at and beside Lu. In our tests it moved some heavy elements' by next to nothing, and Bi's in Bi₂Se₃ by over half.", "The remaining notes are on the crystal's structure and ground state.", "The gap in r²SCAN is typically 20 to 30% too narrow, by our tests."], "caution": "Some of these results are doubtful; see the notes after them.", "structure": {"cell": {"a": 6.839, "b": 7.043, "c": 9.269, "alpha": 86.8, "beta": 87.64, "gamma": 88.15}, "sites": [["Na", "2i", 0.031, 0.1074, 0.228], ["Lu", "2i", 0.4644, 0.6165, 0.2387], ["P", "2i", 0.1537, 0.5358, 0.5217], ["P", "2i", 0.4335, 0.8924, 0.9354], ["S", "2i", 0.1634, 0.5259, 0.7405], ["S", "2i", 0.1996, 0.7968, 0.0565], ["S", "2i", 0.2048, 0.7919, 0.4236], ["S", "2i", 0.3302, 0.3339, 0.4325], ["S", "2i", 0.355, 0.3199, 0.0581], ["S", "2i", 0.3758, 0.0244, 0.7437]], "relaxed_in": "r²SCAN", "starting_structure": "a measured one from the Crystallography Open Database"}, "values": {"sites": {"Na": {"Vzz_1e21_V_per_m2": 0.57, "asymmetry": 0.6, "Vzz_axis": "towards a neighbouring S", "isotope": "23Na", "quadrupole_coupling_size_MHz": 1.43, "highest_NQR_line_MHz": 0.758}, "Lu": {"Vzz_1e21_V_per_m2": 11.2, "asymmetry": 0.89, "isotope": "175Lu", "quadrupole_coupling_size_MHz": 942, "highest_NQR_line_MHz": 185}, "P1": {"Vzz_1e21_V_per_m2": -0.56, "asymmetry": 0.81}, "P2": {"Vzz_1e21_V_per_m2": 1.25, "asymmetry": 0.39}, "S1": {"Vzz_1e21_V_per_m2": 17.9, "asymmetry": 0.32, "isotope": "33S", "quadrupole_coupling_size_MHz": 30.0, "highest_NQR_line_MHz": 15.3}, "S2": {"Vzz_1e21_V_per_m2": 17.8, "asymmetry": 0.23, "isotope": "33S", "quadrupole_coupling_size_MHz": 29.8, "highest_NQR_line_MHz": 15.0}, "S3": {"Vzz_1e21_V_per_m2": 17.6, "asymmetry": 0.26, "isotope": "33S", "quadrupole_coupling_size_MHz": 29.5, "highest_NQR_line_MHz": 14.9}, "S4": {"Vzz_1e21_V_per_m2": 17.2, "asymmetry": 0.05, "isotope": "33S", "quadrupole_coupling_size_MHz": 28.8, "highest_NQR_line_MHz": 14.4}, "S5": {"Vzz_1e21_V_per_m2": 17.1, "asymmetry": 0.26, "isotope": "33S", "quadrupole_coupling_size_MHz": 28.6, "highest_NQR_line_MHz": 14.5}, "S6": {"Vzz_1e21_V_per_m2": 18.5, "asymmetry": 0.27, "isotope": "33S", "quadrupole_coupling_size_MHz": 31.0, "highest_NQR_line_MHz": 15.7}}}, "ground_state": {"method": "r²SCAN", "program": "dft", "energy_above_hull_meV_per_atom": 0, "magnetic_order": "none"}, "notes_on_the_results": {"notes": ["Where the asymmetry is near 1, Vzz's sign and axis say little."]}, "run_times": {"this_property": ["r²SCAN single point with electric field gradients (20 atoms, 96 k-points): 18 s on 16 vCPUs (Intel Xeon)."]}}